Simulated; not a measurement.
{"formula": "C20H14O2", "space_group": "P-1", "property": "point defect", "of": {"defect": "C vacancy", "site": ["C", "2i", 0.2454, 0.2656, 0.4713]}, "method": {"name": "DD-RSH-CAM supercell at one k-point, with the atoms held where r²SCAN+rVV10 left them after a search in PBEsol, and corrected for its size", "program": "VASP 6.6.1, with our DFT code for the band gap and the permittivities, and pydefect 0.10.1 for the correction"}, "notes": ["Charges from +2 to −2 were calculated, in a supercell of 108 atoms whose images lie 9.9 Å apart. There, at one mean-value k-point, away from Γ, VASP relaxed 15 defect structures with PBEsol, and then, with r²SCAN+rVV10, the best at each charge that the defect held. A relaxation stops, often at its first step in the second functional, once it is predicted to gain under 4 meV more in the first or 8 meV in the second, and that gain is counted. One that runs out of steps may have up to 50 meV left. The size correction (after Kumagai and Oba) uses a static permittivity of 2.8 to 4.4 by axis. Of three sites it is on the one that is lowest at a charge of 0, by 0.61 and 0.75 eV in PBEsol. Its other charges were started only there, and on another site its levels may differ. Of the ten sites that C has, only three were calculated.", "Only the nearest neighbours are listed, so longer bonds may be left out.", "In our tests on nine oxides of Zn, Cd or main-group metals, DD-RSH-CAM's gap was always wider than the measured one, by 0.7 eV on average. So this gap may be too wide, and levels may lie nearer one edge or both than is given.", "The remaining notes are on the crystal's structure and ground state.", "In a crystal of molecules, the gap in r²SCAN+rVV10 was typically 35 to 45% narrower than by G₀W₀ in our tests."], "caution": "Some of these results are doubtful; see the notes after them.", "structure": {"cell": {"a": 6.359, "b": 7.184, "c": 8.686, "alpha": 68.93, "beta": 82.37, "gamma": 63.92}, "sites": [["C", "2i", 0.0099, 0.1834, 0.1372], ["C", "2i", 0.0321, 0.2068, 0.2852], ["C", "2i", 0.1636, 0.213, 0.0104], ["C", "2i", 0.2087, 0.262, 0.3074], ["C", "2i", 0.2454, 0.2656, 0.4713], ["C", "2i", 0.3407, 0.2658, 0.0328], ["C", "2i", 0.3538, 0.589, 0.3617], ["C", "2i", 0.363, 0.2909, 0.1799], ["C", "2i", 0.3753, 0.3898, 0.4825], ["C", "2i", 0.4787, 0.6972, 0.3788], ["H", "2i", 0.0836, 0.8211, 0.6144], ["H", "2i", 0.1258, 0.862, 0.878], ["H", "2i", 0.1479, 0.1945, 0.8943], ["H", "2i", 0.2342, 0.6616, 0.2568], ["H", "2i", 0.4621, 0.2867, 0.9354], ["H", "2i", 0.463, 0.8519, 0.2863], ["H", "2i", 0.5051, 0.326, 0.1981], ["O", "2i", 0.1784, 0.1618, 0.5972]], "relaxed_in": "r²SCAN+rVV10", "starting_structure": "a measured one from the Crystallography Open Database"}, "values": {"host_band_gap_eV": 4.95, "stable_charges": [1, 0], "transition_levels": [{"charges": "+1/0", "above_valence_band_eV": 0.66, "below_conduction_band_eV": 4.29}]}, "ground_state": {"method": "r²SCAN+rVV10", "program": "our DFT code", "energy_above_hull_meV_per_atom": 198, "magnetic_order": "none"}, "notes_on_the_results": {"notes": ["VASP then ran DD-RSH-CAM on two of the defect's structures and on the perfect cell, with the atoms held. Those are the states that were stable in r²SCAN or might become so, and the hybrid hasn't tested any other charge. The valence-band top is the perfect cell's highest level, moved by r²SCAN's step from its k-point to the true top, and the gap of 4.9 eV is DD-RSH-CAM's by our DFT code. DD-RSH-CAM's share of exact exchange falls from 100% at short range to 32% at long range, which is the inverse of the crystal's electronic permittivity, and is half way between at 0.4 Å.", "As the Fermi level rises through the gap, the defect's charge goes from +1 to 0. (+1/0) lies 0.66 eV above the valence-band top and 4.29 eV below the conduction-band bottom. No negative state was found to be stable in the gap.", "Counting from the valence-band top, the study from r²SCAN+rVV10's energies, in HSE06's gap of 3.6 eV, has (+1/0) at 0.26 eV. That puts (+1/0) 3.32 eV below HSE06's conduction-band bottom.", "At a charge of 0, one O atom nearby moves 1.3 Å, into the empty site, and then has 2 C at 1.38 Å. At a charge of +1, with one unpaired electron and 35% of the atoms' spin on one O and one C, one O atom nearby moves 1.3 Å, into the empty site, and then has 2 C at 1.37 Å.", "At a charge of +1, DD-RSH-CAM leaves a force of 1.6 eV/Å, net of any in the perfect cell, on an atom, so that state might gain up to some tenths of an eV by relaxing.", "The remaining notes are on the crystal's structure and ground state.", "Its volume ends 9% smaller than in the measured structure from which it began. The calculation leaves out thermal and zero-point expansion."], "on_the_method": {"known_error": "This sort of defect wasn't checked systematically, but donors' levels deeper than 0.1 eV were 0.4 eV from measured ones on average, and anion vacancies' 0.2 eV."}}, "run_times": {"this_property": ["Our DFT code, r²SCAN DFPT permittivity and Born charges with their ground state (36 atoms, 60 k-points, further k-points of its own for the field's response): 28 s on 16 vCPUs (Intel Xeon).", "Our DFT code, RPA@r²SCAN dielectric matrix at one q-point with its ground state (36 atoms, 4 k-points, 1,387 empty bands, 150 eV screening cutoff): 91 s on 16 vCPUs (Intel Xeon).", "Our DFT code, DD-RSH-CAM single point (36 atoms, 32 k-points): 3.3 min on 16 vCPUs (Intel Xeon).", "Our DFT code, DD-RSH-CAM's screened stand-in single point with band energies (36 atoms, 32 k-points, bands at 1 k-point): 3.5 min on 16 vCPUs (Intel Xeon).", "Our DFT code, r²SCAN single point, 2 runs (36 atoms): 6 s (32 k-points) and 9 s (120 k-points) on 16 vCPUs (AMD EPYC).", "Our DFT code, r²SCAN single point with band energies, 4 runs (36 atoms): from 8 s (32 k-points, bands at 38 k-points) to 12 s (32 k-points, bands at 118 k-points) on 16 vCPUs (AMD EPYC), summing to 37 s.", "Our DFT code, HSE06 single point with band energies (36 atoms, 32 k-points, bands at 1 k-point): 3.3 min on 16 vCPUs (AMD EPYC).", "Our DFT code, r²SCAN DFPT Γ-point phonons, permittivity and Born charges with their ground state (36 atoms, 60 k-points, further k-points of its own for the field's response): 89 s on 16 vCPUs (AMD EPYC).", "pydefect, finite-size charge corrections, 13 runs: 2 to 3 s each on 4 vCPUs, summing to 30 s.", "Its runs, timed or not, include those on the perfect crystal, and the semilocal search for the defect's structures."]}}